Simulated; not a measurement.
{"formula": "Pr2US5", "space_group": "Pnma", "property": "magnetic ground state among collinear orders", "method": {"name": "r²SCAN", "program": "our DFT code", "known_error": "On compounds of Ce, Yb and the actinides in our tests, it told rightly whether a magnet has a net moment or is an antiferromagnet in 29 of 41, and gave moments to 30 of 43 that have no magnetic order."}, "notes": ["The moments are spins alone, and a site's is that within a sphere whose radius is about 0.4 of its atom's shortest bond.", "A label such as S4 counts that element's sites, in the structure's order.", "The values with spin–orbit coupling rest on a further run, with no atom moved and the spins started along c. All the others leave it out. That run, and the one without it on the same k-points, are VASP's in r²SCAN, since our DFT code can't add it with our PAW files that hold 4f electrons in the core. VASP's hold them there too.", "Pr is calculated as trivalent, with its 4f electrons held in the core, so their moment and levels are left out. Its PAW file is pslibrary's, regenerated with an added f projector that was set by agreement with VASP.", "A partly filled 5f shell has several states in r²SCAN, and a calculation can end in one that is up to 0.1 eV per atom above the lowest, with another gap and another ranking of the magnetic orders.", "The moments on uranium are the spins alone, without the orbital moment, which opposes the spin and is usually as large or larger. The real moments on uranium, and their order, may be quite different, or they may vanish.", "r²SCAN puts the filled 5f levels of uranium too high and the empty ones too low, so the real gap may be much wider than r²SCAN's.", "The ground state's band edges weren't searched for again with spin–orbit coupling, so its gap with that may be too wide. The ground state's two gaps alone don't show whether spin–orbit coupling has inverted the bands.", "With spin–orbit coupling a gap in r²SCAN is usually too narrow, unless the bands are inverted, so it needn't be nearer the real one than the gap without.", "The ground state's values with spin–orbit coupling are our DFT code's without it, plus the changes that VASP finds in r²SCAN, since our DFT code can't add it with our PAW files that hold 4f electrons in the core."], "caution": "Some of these results are doubtful; see the notes after them.", "values": {"magnetic_order_without_4f_moments": "ferromagnetic", "kind_of_order_is_decided_in_this_method": false, "net_moment_without_4f_moments_μB_per_formula_unit": 2.0, "magnetisation_without_4f_moments_T": 0.13, "site_moments_without_4f_moments_μB": {"U": 1.87, "S4": -0.04}, "with_spin_orbit": {"sizes_of_spin_moments_without_4f_moments_μB": {"U": 1.77}, "net_spin_moment_without_4f_moments_μB_per_formula_unit": 1.88}, "without_it_on_the_same_k_points": {"sizes_of_spin_moments_without_4f_moments_μB": {"U": 1.87}, "net_spin_moment_without_4f_moments_μB_per_formula_unit": 2.0}, "list_of_orders": [{"order": "spins opposed in none of the U–U pairs at 4.25 Å and all at 6.57 Å", "energy_meV_per_magnetic_atom": -0.1}, {"order": "parallel spins", "energy_meV_per_magnetic_atom": 0}, {"order": "spins opposed in none of the U–U pairs at 4.25 Å and half at 6.57 Å", "energy_meV_per_magnetic_atom": 0.3}, {"order": "spins opposed in half of the U–U pairs at 4.25 Å and none at 6.57 Å", "energy_meV_per_magnetic_atom": 5.7}, {"order": "spins opposed in all of the U–U pairs at 4.25 Å and none at 6.57 Å", "energy_meV_per_magnetic_atom": 9.5}]}, "structure": {"cell": {"a": 11.967, "b": 8.201, "c": 7.58}, "sites": [["Pr", "8d", 0.1765, 0.0003, 0.0238], ["U", "4c", 0.0099, 0.25, 0.5713], ["S", "4c", 0.0011, 0.25, 0.9543], ["S", "4c", 0.1859, 0.25, 0.3317], ["S", "4c", 0.2869, 0.25, 0.8051], ["S", "8d", 0.0944, 0.5402, 0.6615]], "relaxed_in": "r²SCAN", "starting_structure": "a calculated one from the Materials Project"}, "ground_state": {"method": "r²SCAN", "program": "our DFT code", "energy_above_hull_meV_per_atom": 0}, "notes_on_the_results": {"notes": ["By their coarse meshes of k-points, the list's energies can be several meV off.", "The magnetic order is undecided, since the lowest states are too close to rank with confidence. One of them has opposed spins and no net moment, and the values are for another.", "No state is clearly lower than this one, of those found from ten collinear starts. The list's distances and energies, per U, are from rougher runs with fewer k-points, on the structure relaxed from parallel spins. With the full k-points, and relaxed only where that promised a gain, the best other state lies 0.1 meV per U lower. That is so slight that parallel spins are shown by convention. The gap depends on the order: in r²SCAN and on the same k-points, another state, with opposed spins and no net moment, has a gap that is 0.10 eV wider. The list leaves out further states, from +5.8 up."]}}